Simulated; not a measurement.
{"formula": "W10O29", "space_group": "P2/m", "property": "a calculation that gave no result", "of": "relaxed structure and ground state", "method": {"name": "r²SCAN", "program": "ABINIT 10.8.3", "in_general": "The crystal is relaxed with density functional theory in ABINIT, a plane-wave PAW code, using r²SCAN, a meta-GGA functional, with spin. DFT starts from a learned potential's guess (PET-MAD or PET-OMat) where that lies near the starting structure, and from the starting structure too where the guess goes far. A few collinear magnetic orders are tried wherever a moment survives, and the relaxation keeps the starting symmetry unless such an order lowers it. All this is at 0 K, for perfectly ordered crystals, without zero-point energy, spin–orbit coupling, a Hubbard U or long-range dispersion forces. ABINIT's PAW files are the JTH set, which was made with PBE."}, "notes": ["Its times may leave out other runs that it had begun."], "structure": {"relaxed_in": null, "starting_structure": "a measured one from the Crystallography Open Database", "before_relaxation": {"space_group": "P2/m", "cell": {"a": 12.1, "b": 3.78, "c": 23.4, "beta": 95}, "sites": [["W", "2m", 0.019, 0, 0.822], ["W", "2m", 0.11, 0, 0.331], ["W", "2m", 0.147, 0, 0.974], ["W", "2m", 0.178, 0, 0.618], ["W", "2m", 0.24, 0, 0.483], ["W", "2m", 0.273, 0, 0.128], ["W", "2m", 0.308, 0, 0.771], ["W", "2m", 0.403, 0, 0.28], ["W", "2m", 0.437, 0, 0.923], ["W", "2m", 0.47, 0, 0.568], ["O", "1a", 0, 0, 0], ["O", "1d", 0.5, 0, 0], ["O", "2m", 0.034, 0, 0.643], ["O", "2m", 0.046, 0, 0.255], ["O", "2m", 0.083, 0, 0.898], ["O", "2m", 0.105, 0, 0.525], ["O", "2m", 0.127, 0, 0.153], ["O", "2m", 0.163, 0, 0.796], ["O", "2m", 0.175, 0, 0.407], ["O", "2m", 0.21, 0, 0.051], ["O", "2m", 0.243, 0, 0.694], ["O", "2m", 0.257, 0, 0.306], ["O", "2m", 0.292, 0, 0.948], ["O", "2m", 0.313, 0, 0.578], ["O", "2m", 0.338, 0, 0.204], ["O", "2m", 0.372, 0, 0.847], ["O", "2m", 0.4, 0, 0.474], ["O", "2m", 0.418, 0, 0.103], ["O", "2m", 0.452, 0, 0.745], ["O", "2m", 0.467, 0, 0.356], ["O", "2n", 0.019, 0.5, 0.822], ["O", "2n", 0.11, 0.5, 0.331], ["O", "2n", 0.147, 0.5, 0.974], ["O", "2n", 0.178, 0.5, 0.618], ["O", "2n", 0.24, 0.5, 0.483], ["O", "2n", 0.273, 0.5, 0.128], ["O", "2n", 0.308, 0.5, 0.771], ["O", "2n", 0.403, 0.5, 0.28], ["O", "2n", 0.437, 0.5, 0.923], ["O", "2n", 0.47, 0.5, 0.568]]}}, "notes_on_the_results": {"notes": ["It was stopped before it finished."]}, "run_times": {"this_calculation": ["The learned potential PET-MAD, first guess at the structure, which DFT may not use (78 atoms): 38 s on 4 vCPUs (AMD EPYC).", "ABINIT, r²SCAN single point, 2 runs (78 atoms, 8 k-points, spin-polarised, light settings): 85 min to 2.4 h each on 16 vCPUs (AMD EPYC).", "The learned potential PET-OMat, finite-difference Hessian to precondition DFT's relaxation, 2 runs (78 atoms): 41 to 49 s each on 4 vCPUs.", "ABINIT, r²SCAN relaxation, unfinished, 2 runs (78 atoms): 8.0 h (20 k-points) and 8.0 h (10 k-points) on 16 vCPUs.", "Together these used 317 vCPU-hours."]}}